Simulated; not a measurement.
{"material": "amorphous SiO₂/largely crystalline HfO₂ with an oxide layer of 50% Ba and 50% Mg, at 10.9×10¹⁴ cations/cm²", "family": "thinner and thicker dipole layers between amorphous silica and largely crystalline hafnia", "design": {"dopant": "Ba", "codopant": "Mg", "share": 50, "cations": 12}, "added_cations_1e14_per_cm2": {"Ba": 5.44, "Mg": 5.44}, "method": "Learned potentials made this structure. NEP89 quenched the two films, and PET-MAD relaxed them, and then, with every mass set to 25 u, melted the middle of the stack at 5000 K, held it at 3200 K for 4.5 ps, cooled it to 1400 K in 9 ps and then to 100 K, and relaxed it. r²SCAN at 500 eV (PAW, Γ point, dipole correction) then relaxed it for up to 12 steps, towards 0.12 eV/Å. Atoms tagged 0 stayed where the potentials put them, and those tagged 2 moved as one body. The undoped stacks' and crystalline oxides' values were calculated beforehand in the DFT code, with the same PAW files. A threshold shift is the vacuum step of a blank, which is the same stack with a layer of HfO₂, less this stack's. The blank's layer has as many cations as this one. What HSE06 adds to the blank is taken from a blank with eight. No cell was tested for whether bonds still join the silica to the hafnia.", "check_against_measurements": "At this dose the method failed its check. With La, Al and Y, mean shifts from the blank were 0.37 V off, where predicting no shift gives 0.29, though the three came out in the measured order. From the stack with no layer, which wasn't the check's zero, they were 0.20 V off. The measured values were interpolated or scaled from other doses, and the other elements and quantities are unchecked at this one. No measured shift was compared for Ba. Measured with Mg alone, in other stacks: −0.2 V (Ritzenthaler et al., ICICDT 2015) and −0.5 V (Sato et al., VLSI Symposium 2008), both at unknown doses.", "limits": "There is no silicon channel, gate metal or fixed charge, and the layer was put at the interface by hand. The potentials have no explicit long-range electrostatics. PET-MAD's energies favour large dipoles more than r²SCAN's do, so it probably exaggerates differences between layers. The slab's free faces can set its gap. The melt's height is fixed by an assumed volume for each oxide, which the added thickness mostly repeats.", "note": "This is one small glass. Its step scatters from glass to glass by 0.6 to 1.2 V, depending on the layer, so only the mean of many is a prediction. A state's shares are as the DFT code divides it among the atoms, and another division would give other shares.", "zero_of_the_shifts": "The blank only adds HfO₂ to HfO₂, which should shift nothing, yet its vacuum step lies 0.41 ± 0.05 V from that of the stack with no layer, for an unknown cause. So the zero of these shifts is unsure by about that much, and those from the blank were mostly more negative than the measured ones.", "threshold_shift_of_all_cells_V": {"mean": -1.386, "standard_error": 0.094, "cells": 127, "mean_from_the_stack_with_no_layer": -0.976}, "r2SCAN": {"vacuum_step_hafnia_less_silica_eV": -0.286, "slab_gap_eV": 3.998, "highest_filled_state_shares": {"O": 0.94, "Si": 0.0, "Hf": 0.06, "Mg": 0.0, "Ba": 0.0}, "lowest_empty_state_shares": {"O": 0.63, "Si": 0.11, "Hf": 0.06, "Mg": 0.07, "Ba": 0.12}, "threshold_shift_V": -1.785, "largest_force_left_eV_per_angstrom": 0.118, "dopants": {"Ba": {"effective_coordination_number": 5.98, "oxygen_bond_angstrom": 2.747, "share_of_its_oxygens_on_Si": 0.71, "share_of_its_oxygens_on_Hf": 0.36}, "Mg": {"effective_coordination_number": 3.91, "oxygen_bond_angstrom": 1.974, "share_of_its_oxygens_on_Si": 0.8, "share_of_its_oxygens_on_Hf": 0.25}}, "Si_O_Si_bridges": 38, "oxygens_on_one_Si": 20, "O_O_bonds": 0}, "structure_from_the_learned_potentials": {"cell_angstrom": [10.5, 10.5, 30.0], "elements": "O O O Si O O Si Si O O O O O O Si O O Si Si O O O Si O O Si Si Si Si O O O Si Si O O O O O O O O O Si O Si O O O O O O Si Si Si O Si O Si O Si O O Si O Si Si O O O O O O O Hf Hf O O O Hf O O O Hf O Hf Hf O O O O Hf O Hf O O Hf O Hf O Hf O O Hf O Hf O O O O O O Hf O O O O Hf Hf Hf O O O O O Hf O Hf O O O Hf Hf Hf O O Hf O Hf O O O O O Mg O Ba Ba Mg O Ba O O Ba O Mg O O O O Mg Ba O O O Mg Mg Ba", "tags": "010101000100110001111001111100000010100001110011001100111000000011110011212111122111122221111111211112222122122221112211222111121211211221221121111111111111111111111111", "positions_angstrom": [[1.491, 1.993, 8.737], [1.931, 4.488, 9.895], [9.067, 2.102, 5.231], [3.881, 1.681, 14.096], [9.126, 8.83, 7.389], [9.771, 3.813, 12.573], [10.117, 4.784, 8.113], [3.852, 3.66, 6.4], [1.049, 8.034, 7.456], [5.103, 0.634, 14.377], [8.272, 7.332, 5.388], [5.706, 0.946, 7.958], [7.275, 2.1, 9.718], [0.438, 10.059, 8.947], [5.2, 6.271, 7.015], [8.322, 10.027, 5.194], [3.523, 3.583, 7.96], [1.157, 0.76, 9.765], [9.393, 9.852, 13.909], [5.816, 7.491, 16.572], [5.187, 8.532, 9.926], [2.605, 4.09, 5.488], [10.39, 8.672, 8.391], [2.661, 0.179, 10.315], [8.949, 7.385, 16.473], [6.476, 2.219, 11.151], [6.71, 8.73, 10.392], [5.573, 6.446, 15.266], [1.323, 4.971, 5.862], [8.034, 4.657, 5.585], [4.728, 7.453, 6.009], [4.507, 6.543, 8.462], [7.152, 0.854, 8.709], [3.943, 8.838, 6.305], [8.994, 6.29, 11.926], [4.949, 4.838, 6.31], [6.029, 3.697, 11.494], [9.481, 3.463, 7.409], [6.614, 1.457, 5.512], [8.233, 0.871, 7.49], [0.058, 4.29, 5.123], [7.342, 9.964, 9.537], [2.75, 7.559, 10.182], [3.922, 7.911, 9.146], [1.112, 4.947, 7.49], [1.286, 8.006, 5.843], [0.316, 1.1, 11.049], [3.144, 1.092, 12.679], [4.82, 10.1, 5.878], [6.773, 6.34, 7.276], [7.473, 1.625, 12.299], [10.212, 7.652, 9.726], [9.26, 3.594, 5.792], [5.319, 1.043, 6.368], [2.541, 3.215, 9.194], [5.279, 1.017, 11.156], [3.656, 1.195, 11.142], [9.29, 6.03, 7.474], [9.034, 8.709, 5.764], [0.013, 8.662, 5.115], [8.076, 6.075, 6.392], [2.578, 8.879, 5.454], [1.52, 6.485, 5.366], [8.101, 0.973, 5.867], [6.678, 8.927, 11.979], [10.209, 5.337, 12.784], [9.021, 6.61, 10.307], [9.732, 5.193, 9.686], [3.565, 8.89, 7.884], [4.25, 2.17, 5.972], [3.458, 2.633, 10.436], [7.619, 7.354, 10.026], [6.978, 5.424, 24.179], [4.97, 2.642, 17.672], [4.266, 5.661, 24.279], [3.551, 9.042, 20.34], [4.787, 3.348, 20.52], [7.731, 5.481, 18.589], [0.858, 10.166, 17.108], [4.383, 1.758, 24.318], [8.29, 0.31, 24.321], [10.212, 8.591, 19.448], [7.491, 3.961, 21.056], [6.323, 7.068, 18.688], [2.364, 8.827, 18.726], [7.048, 7.352, 23.492], [1.484, 3.617, 22.709], [5.345, 7.374, 24.712], [0.064, 3.541, 24.298], [10.413, 5.776, 19.441], [7.259, 8.931, 18.292], [1.029, 3.86, 19.12], [9.394, 9.034, 12.511], [1.285, 7.123, 18.995], [8.356, 1.469, 22.078], [10.034, 5.627, 14.391], [9.641, 9.132, 24.114], [1.815, 10.35, 20.75], [3.946, 5.21, 20.276], [8.335, 4.08, 16.379], [8.458, 2.068, 20.228], [8.107, 8.11, 24.885], [8.393, 6.234, 22.348], [9.256, 5.161, 23.872], [5.774, 2.008, 22.885], [0.798, 10.48, 19.048], [2.797, 2.168, 23.236], [4.977, 5.448, 22.464], [2.262, 7.124, 21.019], [2.412, 5.074, 23.716], [3.061, 0.05, 24.478], [8.566, 9.065, 22.403], [6.468, 3.93, 22.73], [2.76, 1.595, 15.274], [3.524, 9.64, 22.229], [2.234, 4.06, 20.871], [10.34, 6.821, 24.358], [4.256, 8.988, 23.948], [9.767, 5.586, 16.381], [6.647, 4.046, 17.571], [4.714, 3.708, 24.793], [5.574, 0.069, 24.438], [8.101, 3.348, 23.777], [9.362, 0.493, 19.419], [7.625, 7.318, 20.26], [8.733, 5.503, 20.457], [6.865, 0.343, 20.536], [9.468, 1.853, 23.655], [7.191, 2.415, 18.747], [0.289, 0.404, 24.266], [1.315, 1.938, 18.696], [5.324, 1.795, 19.416], [6.91, 0.168, 22.812], [8.299, 9.228, 20.006], [9.744, 3.527, 19.978], [2.96, 7.402, 24.174], [1.77, 0.272, 22.745], [6.756, 6.641, 14.175], [1.376, 6.879, 22.967], [5.881, 8.822, 22.545], [0.449, 1.885, 22.17], [0.107, 5.211, 22.267], [0.918, 8.848, 23.081], [4.745, 7.399, 19.912], [9.51, 1.921, 12.162], [4.33, 0.066, 19.278], [1.458, 8.981, 12.323], [0.244, 1.83, 15.947], [1.362, 6.219, 10.224], [0.608, 4.175, 17.142], [3.238, 4.39, 16.235], [5.804, 4.935, 15.942], [4.306, 3.224, 13.89], [3.865, 4.981, 12.092], [4.093, 6.426, 14.664], [7.477, 8.562, 16.273], [7.875, 9.489, 14.549], [0.191, 9.265, 14.676], [1.051, 6.009, 12.171], [2.543, 5.405, 18.796], [6.548, 0.024, 13.19], [3.607, 10.09, 16.657], [9.55, 0.959, 13.85], [5.24, 5.253, 18.642], [0.94, 6.877, 17.035], [0.1, 8.508, 16.409], [7.876, 7.788, 13.062], [7.234, 3.89, 13.878]]}, "structure_after_r2SCAN": {"cell_angstrom": [10.5, 10.5, 30.0], "elements": "O O O Si O O Si Si O O O O O O Si O O Si Si O O O Si O O Si Si Si Si O O O Si Si O O O O O O O O O Si O Si O O O O O O Si Si Si O Si O Si O Si O O Si O Si Si O O O O O O O Hf Hf O O O Hf O O O Hf O Hf Hf O O O O Hf O Hf O O Hf O Hf O Hf O O Hf O Hf O O O O O O Hf O O O O Hf Hf Hf O O O O O Hf O Hf O O O Hf Hf Hf O O Hf O Hf O O O O O Mg O Ba Ba Mg O Ba O O Ba O Mg O O O O Mg Ba O O O Mg Mg Ba", "tags": "010101000100110001111001111100000010100001110011001100111000000011110011212111122111122221111111211112222122122221112211222111121211211221221121111111111111111111111111", "positions_angstrom": [[1.491, 1.993, 8.737], [1.872, 4.504, 9.848], [9.067, 2.102, 5.231], [4.099, 1.763, 13.952], [9.126, 8.83, 7.389], [10.018, 3.886, 12.477], [10.117, 4.784, 8.113], [3.852, 3.66, 6.4], [1.049, 8.034, 7.456], [5.334, 0.741, 14.247], [8.272, 7.332, 5.388], [5.706, 0.946, 7.958], [7.367, 2.143, 9.628], [0.477, 10.047, 8.957], [5.2, 6.271, 7.015], [8.322, 10.027, 5.194], [3.523, 3.583, 7.96], [1.252, 0.734, 9.75], [9.58, 9.998, 13.864], [6.329, 7.489, 16.515], [5.251, 8.513, 9.94], [2.605, 4.09, 5.488], [10.39, 8.672, 8.391], [2.799, 0.211, 10.224], [9.42, 7.435, 16.384], [6.608, 2.313, 11.071], [6.778, 8.732, 10.4], [6.0, 6.461, 15.227], [1.323, 4.971, 5.862], [8.034, 4.657, 5.585], [4.728, 7.453, 6.009], [4.507, 6.543, 8.462], [7.152, 0.854, 8.709], [3.943, 8.838, 6.305], [9.194, 6.351, 11.939], [4.949, 4.838, 6.31], [6.224, 3.816, 11.361], [9.481, 3.463, 7.409], [6.614, 1.457, 5.512], [8.233, 0.871, 7.49], [0.058, 4.29, 5.123], [7.372, 9.964, 9.52], [2.807, 7.602, 10.185], [3.971, 7.933, 9.144], [1.112, 4.947, 7.49], [1.286, 8.006, 5.843], [0.494, 1.053, 11.089], [3.298, 1.089, 12.613], [4.82, 10.1, 5.878], [6.773, 6.34, 7.276], [7.626, 1.701, 12.186], [10.245, 7.636, 9.699], [9.26, 3.594, 5.792], [5.319, 1.043, 6.368], [2.521, 3.236, 9.188], [5.383, 1.144, 11.037], [3.76, 1.256, 11.068], [9.29, 6.03, 7.474], [9.034, 8.709, 5.764], [0.013, 8.662, 5.115], [8.076, 6.075, 6.392], [2.578, 8.879, 5.454], [1.52, 6.485, 5.366], [8.101, 0.973, 5.867], [6.813, 8.975, 11.977], [10.439, 5.396, 12.8], [9.082, 6.596, 10.321], [9.708, 5.176, 9.678], [3.565, 8.89, 7.884], [4.25, 2.17, 5.972], [3.463, 2.705, 10.43], [7.67, 7.34, 10.072], [7.71, 5.404, 24.01], [5.576, 2.525, 17.556], [4.998, 5.641, 24.11], [4.216, 8.978, 20.195], [5.449, 3.316, 20.412], [8.559, 5.447, 18.219], [1.492, 10.12, 16.956], [5.114, 1.739, 24.15], [9.022, 0.29, 24.152], [10.872, 8.563, 19.263], [8.189, 3.94, 20.866], [7.018, 7.037, 18.54], [3.044, 8.793, 18.546], [7.779, 7.332, 23.324], [2.216, 3.597, 22.541], [6.076, 7.354, 24.543], [0.796, 3.522, 24.13], [11.155, 5.769, 19.374], [7.863, 8.958, 18.206], [1.711, 3.819, 18.978], [9.584, 9.171, 12.467], [1.98, 7.082, 18.754], [9.1, 1.442, 21.906], [10.293, 5.631, 14.398], [10.372, 9.112, 23.945], [2.476, 10.257, 20.596], [4.626, 5.212, 20.154], [8.777, 3.905, 16.143], [9.138, 2.046, 20.062], [8.838, 8.09, 24.717], [9.125, 6.214, 22.179], [9.988, 5.141, 23.704], [6.505, 1.988, 22.717], [1.461, 10.424, 18.893], [3.528, 2.148, 23.068], [5.708, 5.428, 22.295], [3.017, 7.065, 20.851], [3.144, 5.054, 23.547], [3.793, 0.031, 24.309], [9.297, 9.045, 22.235], [7.2, 3.91, 22.562], [3.054, 1.758, 15.188], [4.265, 9.649, 22.057], [2.926, 4.057, 20.692], [11.071, 6.801, 24.19], [4.987, 8.968, 23.78], [10.081, 5.556, 16.461], [7.195, 3.956, 17.421], [5.445, 3.689, 24.624], [6.306, 0.049, 24.27], [8.833, 3.328, 23.608], [10.027, 0.467, 19.233], [8.357, 7.245, 20.053], [9.454, 5.464, 20.305], [7.552, 0.36, 20.399], [10.199, 1.833, 23.487], [7.834, 2.389, 18.612], [1.02, 0.384, 24.097], [1.996, 1.901, 18.534], [5.998, 1.747, 19.349], [7.642, 0.148, 22.644], [8.995, 9.196, 19.86], [10.436, 3.496, 19.815], [3.691, 7.382, 24.006], [2.501, 0.252, 22.576], [7.142, 6.638, 14.098], [2.108, 6.859, 22.798], [6.612, 8.803, 22.377], [1.186, 1.871, 21.999], [0.827, 5.182, 22.104], [1.65, 8.828, 22.913], [5.451, 7.373, 19.751], [9.697, 1.998, 12.107], [4.999, 0.038, 19.195], [1.643, 9.044, 12.316], [0.555, 1.801, 15.921], [1.438, 6.263, 10.227], [1.042, 4.173, 17.065], [3.596, 4.429, 16.015], [6.217, 4.942, 15.887], [4.522, 3.286, 13.652], [4.138, 5.128, 11.99], [4.514, 6.474, 14.625], [7.951, 8.617, 16.213], [8.085, 9.576, 14.5], [0.383, 9.461, 14.642], [1.261, 6.096, 12.176], [3.256, 5.382, 18.58], [6.799, 0.106, 13.144], [4.217, 10.436, 16.645], [9.659, 1.106, 13.827], [6.06, 5.193, 18.655], [1.419, 6.833, 16.873], [0.597, 8.504, 16.282], [8.125, 7.884, 13.016], [7.56, 3.952, 13.774]]}, "run_times": ["melt and quench of 2 cells with the learned potential PET-MAD, 64 runs (168 atoms): 2,081 to 5,093 s each on 4 vCPUs (AMD EPYC, Intel Xeon).", "r²SCAN relaxation, 127 runs (168 atoms): 87 to 958 s each on 16 vCPUs (AMD EPYC, Intel Xeon).", "HSE06 single point, 4 runs (168 atoms): 447 to 773 s each on 16 vCPUs (AMD EPYC, Intel Xeon)."]}